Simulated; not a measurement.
{"material": "amorphous SrTiO₃", "defect": "interstitial Cl", "method": "These results are calculated by density functional theory, in the hybrid HSE06 unless a key names another functional. The film is modelled by 6 periodic cells, with no surface, which were chosen from 8 for a low energy and a wide gap. First the learned potential PET-MAD-S 1.6 quenched them from the melt at about 60 K/ps, with springs to keep hot anions from pairing. r²SCAN then aged each by keeping whichever of over 100 local disturbances lowered it, and r²SCAN+rVV10 relaxed it to zero stress. Plain r²SCAN then relaxed its atoms once more. Each site is a random hollow of a cell. The film only relaxes about the defect, and isn't melted or annealed with it, so an impurity that was there during growth may be bonded otherwise. The search can move the defect by a bond or more, and to another place at each charge. Our plane-wave PAW DFT code relaxed each charge at fixed volume and spin, first in r²SCAN (500 eV) from distorted starts and from the neighbouring charges' structures, and then in HSE06 (450 eV) from the best of those, at Γ. Spin–orbit coupling and zero-point motion are left out. Charged cells have Kumagai and Oba's correction, and vertical levels that of Gake et al., both in our own code, with the film's dielectric constants from perturbation theory in r²SCAN, at Γ in one to three of its cells.", "known_error": "In our tests, mostly on vacancies, H and main-group guests in oxides and nitrides, a site's thermodynamic level in HSE06 moved by 0.05 eV in VASP at the same structures (root mean square), by 0.2 in a cell four times as large, and by 0.2 with 60% more starts, which moved a mean of six sites by 0.1. Most hardly moved, and a few by 1 eV or more. Those starts moved HSE06's vertical levels by 0.4 eV, and formation energies in both HSE06 and r²SCAN by 0.2, apart from two sites in Si₃N₄. Where we compared them, HSE06's gaps of such cells lay from about 1.5 eV under measured ones (SiO₂ and AlN) to about 1 over (Nb₂O₅), so whether a level near an edge is in a real film's gap isn't settled.", "check_against_measurements": "In HSE06, eleven vertical levels in amorphous oxides were 0.9 eV from measured absorption, photoemission and detrapping energies (root mean square), which misses our bar of 0.6, though an absorption also has the attraction that these leave out. The error in a change was 1.2 eV, against 2.1 for predicting none. HSE06's thermodynamic levels in two silicate glasses failed against redox potentials in melts: under 80% of pairs were in order, and changes were worse than predicting none. A melt compensates each charge and these cells don't, and the errors follow the defect's charge, by about 1 eV for each unit.", "warnings": [], "definitions": "A level is the Fermi level at which two relaxed charges are equal in energy, whatever barrier lies between them. A vertical level keeps the atoms of its first charge, and has no attraction between electron and hole. Each method's edges are its own highest filled and lowest empty levels of the same cell with nothing added. They can be tail states, and they and the film's own traps can lie on the miscoordinated atoms that a fast quench leaves. U is the level at which a charge gains an electron less that at which it loses one. It is given only at sites where every carrier is on or beside the defect, so its mean needn't be the difference of the mean levels. A carrier counts as spread if under about half of it lies in a sphere of 15 atoms' volume. So small a cell can't hold a shallow, hydrogen-like state. A state with no unpaired electron is spin-restricted. Each method has its own state of each charge, which is the lowest that it found, except that one with a spread carrier has to be 0.7 eV lower to count, and one with a carrier trapped elsewhere 0.5 eV. Charges that weren't tried can be lower, as the film itself can trap further carriers. A bond is any contact within 0.45 Å of the covalent radii's sum that no third atom bridges at over 80°. Formation energies have the Fermi level at the method's own valence edge, and exchange atoms with Cl₂ molecules. They leave out what the glass itself gained, where undoing the defect shows a gain. An atom's spin or share is that in its Voronoi cell.", "charges_tried": ["+1", "0", "−1"], "site": "4 of 6", "place_angstrom": [8.53, 5.72, 3.45], "the_host_cells_atoms_by_number_of_bonds_in_r2scan": {"O": {"2": 1, "3": 5, "4": 33, "5": 22, "6": 2}, "Sr": {"6": 5, "7": 6, "8": 7, "9": 2, "11": 1}, "Ti": {"5": 8, "6": 13}}, "structure_before_relaxing_made_from_the_r2scan_host": {"lattice_angstrom": [[11.623, 0.086, 0.203], [0.08, 11.155, -0.234], [0.199, -0.234, 11.164]], "positions_angstrom": {"O1": [11.11, 8.14, 3.81], "O2": [3.4, 0.65, 3.55], "O3": [3.21, 3.46, 8.65], "O4": [3.97, 2.57, 1.75], "O5": [3.68, 6.94, 3.27], "O6": [11.49, 10.85, 5.06], "O7": [1.55, 6.43, 5.13], "O8": [6.95, 2.61, 6.33], "O9": [7.47, 6.14, 0.04], "O10": [7.49, 2.05, 10.64], "O11": [10.13, 10.28, 2.56], "O12": [7.24, 10.14, 2.81], "O13": [3.81, 10.5, 0.5], "O14": [6.5, 9.75, 10.36], "O15": [1.1, 6.54, 2.18], "O16": [7.29, 4.49, 8.95], "O17": [10.37, 5.46, 4.07], "O18": [10.84, 2.61, 5.48], "O19": [9.62, 5.87, 9.47], "O20": [6.92, 5.01, 4.86], "O21": [10.44, 7.16, 7.26], "O22": [8.85, 0.82, 4.83], "O23": [1.67, 3.46, 6.58], "O24": [8.97, 4.5, 6.59], "O25": [1.11, 10.82, 2.01], "O26": [4.11, 9.79, 8.97], "O27": [4.5, 1.27, 10.24], "O28": [3.69, 7.41, 7.59], "O29": [6.47, 0.23, 7.85], "O30": [5.44, 8.29, 1.17], "O31": [1.37, 2.44, 2.83], "O32": [5.07, 9.1, 5.41], "O33": [5.28, 3.84, 10.75], "O34": [1.53, -1.08, 10.09], "O35": [9.07, 6.86, 1.97], "O36": [2.56, 4.17, 11.43], "O37": [2.23, 0.94, 8.79], "O38": [6.06, 7.23, 9.67], "O39": [6.73, 4.07, 1.74], "O40": [2.04, 1.56, 0.28], "O41": [11.88, 12.34, 7.32], "O42": [1.95, 9.81, 7.21], "O43": [1.0, 7.49, 8.68], "O44": [10.41, 7.88, -0.2], "O45": [7.34, 1.69, 2.69], "O46": [6.11, 0.27, 5.12], "O47": [1.86, 9.1, 3.93], "O48": [3.98, 2.0, 6.27], "O49": [5.12, 4.59, 7.12], "O50": [0.36, 3.55, 9.21], "O51": [10.92, 9.75, 8.68], "O52": [8.57, 8.22, 9.12], "O53": [8.54, 11.24, 0.61], "O54": [9.89, 2.08, 2.1], "O55": [6.88, 7.75, 4.09], "O56": [3.34, 7.62, 10.31], "O57": [10.95, 5.43, 1.13], "O58": [10.36, 1.29, 10.52], "O59": [9.04, 1.12, 7.44], "O60": [7.16, 6.52, 7.28], "O61": [9.22, 3.81, 11.27], "O62": [7.91, 9.56, 5.97], "O63": [3.8, 4.24, 4.76], "Sr64": [2.61, 4.55, 2.73], "Sr65": [7.93, 8.8, 0.78], "Sr66": [4.36, 5.59, 9.25], "Sr67": [5.87, 0.79, 0.88], "Sr68": [6.24, 6.29, 2.4], "Sr69": [6.28, 8.84, 7.84], "Sr70": [0.44, 8.44, 6.09], "Sr71": [8.75, 7.08, 5.44], "Sr72": [4.78, 6.62, 5.5], "Sr73": [5.73, 2.47, 8.61], "Sr74": [0.3, 2.85, 11.68], "Sr75": [4.07, -0.26, 6.91], "Sr76": [9.58, 3.28, 8.81], "Sr77": [4.07, 9.48, 2.87], "Sr78": [11.09, 10.5, 0.31], "Sr79": [11.42, 5.0, 6.3], "Sr80": [5.34, 2.36, 4.06], "Sr81": [8.9, 3.42, 4.0], "Sr82": [13.21, 1.59, 5.3], "Sr83": [8.6, 10.82, 9.1], "Sr84": [1.09, 6.52, -0.32], "Ti85": [5.09, 8.64, 10.75], "Ti86": [7.66, 6.33, 9.13], "Ti87": [6.98, 4.16, 0.04], "Ti88": [10.41, 7.78, 8.99], "Ti89": [8.44, 0.3, 2.99], "Ti90": [7.17, 4.59, 6.58], "Ti91": [0.86, 10.81, 8.22], "Ti92": [10.32, 1.08, 6.12], "Ti93": [1.6, 2.68, 8.3], "Ti94": [11.67, 9.97, 3.46], "Ti95": [2.65, 8.35, 8.69], "Ti96": [6.72, 9.48, 4.64], "Ti97": [7.35, 0.8, 6.34], "Ti98": [3.55, 3.05, 0.04], "Ti99": [3.61, 3.7, 6.47], "Ti100": [8.92, 1.93, 0.59], "Ti101": [10.75, 6.55, 2.76], "Ti102": [1.93, 7.31, 3.64], "Ti103": [9.43, 5.97, 0.23], "Ti104": [2.33, 1.12, 2.14], "Ti105": [3.28, 11.07, 10.12], "Cl106": [8.53, 5.72, 3.45]}}, "gap_in_hse06_ev": 4.8, "gap_in_r2scan_ev": 3.43, "levels": [{"charges": "+1/0", "above_valence_edge_in_hse06_ev": 1.96, "below_conduction_edge_in_hse06_ev": 2.84, "above_valence_edge_in_r2scan_ev": 0.66, "notes_on_hse06": ["Here a carrier lies mainly on the film's atoms beyond the defect's first neighbours at charge +1 and 0, in a trap that the film has anyway or that the defect made."]}, {"charges": "0/−1", "above_valence_edge_in_hse06_ev": 1.29, "below_conduction_edge_in_hse06_ev": 3.51, "above_valence_edge_in_r2scan_ev": 0.5, "notes_on_hse06": ["Here a carrier lies mainly on the film's atoms beyond the defect's first neighbours at charge 0, in a trap that the film has anyway or that the defect made."]}, {"charges": "+1/−1", "above_valence_edge_in_hse06_ev": 1.62, "below_conduction_edge_in_hse06_ev": 3.18, "above_valence_edge_in_r2scan_ev": 0.58, "notes_on_hse06": ["Here a carrier lies mainly on the film's atoms beyond the defect's first neighbours at charge +1, in a trap that the film has anyway or that the defect made."]}], "states_in_hse06": [{"charge": "+1", "unpaired_electrons": 0, "carriers": "some trapped elsewhere in the film", "lowest_of_the_charges_tried_at_fermi_levels": "below 1.62 eV", "formation_energy_in_hse06_ev": -1.25, "formation_energy_in_r2scan_ev": -0.18, "correction_included_in_hse06_ev": 0.33, "bonds_of_the_added_Cl": "Ti at 2.53, Sr at 2.70, Sr at 2.85, Sr at 3.04 Å", "new_bonds_between_anions": ["O44–O52 at 1.46 Å"], "trapped_pairs": [{"what": "two holes, in a new bond", "mainly_on": [{"atom": "O44", "from_the_added_atom_angstrom": 6.2, "bonds": "O at 1.46, Ti at 2.04, Sr at 2.48, Sr at 2.58, Sr at 2.95 Å"}, {"atom": "O52", "from_the_added_atom_angstrom": 6.3, "bonds": "O at 1.46, Ti at 2.10, Ti at 2.29, Sr at 2.54, Sr at 2.65 Å"}]}], "other_minima": [{"uncorrected_energy_over_this_in_hse06_ev": 0.61, "unpaired_electrons": 0, "carriers": "on or beside the defect"}], "unpaired_electrons_tried_in_either_method": [0, 2], "starts": {"HSE06": 2, "r²SCAN": 20}, "largest_force_ev_per_angstrom": 0.03, "relaxed_positions_of_atoms_that_moved_over_0.15_angstrom": {"O1": [10.84, 8.16, 3.91], "O3": [3.19, 3.32, 8.86], "O4": [3.9, 2.49, 1.53], "O5": [3.79, 6.86, 3.34], "O6": [11.53, 10.84, 4.88], "O7": [1.58, 6.46, 5.28], "O9": [7.31, 6.04, 0.07], "O11": [10.05, 10.42, 2.58], "O12": [7.11, 10.27, 2.88], "O15": [-0.05, 8.46, 1.22], "O17": [12.8, 6.45, 2.56], "O19": [9.61, 6.06, 9.66], "O20": [7.04, 5.09, 4.99], "O25": [1.11, 10.97, 2.02], "O28": [3.57, 7.27, 7.59], "O31": [1.44, 2.54, 2.73], "O35": [9.09, 7.0, 1.8], "O37": [2.34, 0.81, 8.62], "O39": [6.41, 4.07, 1.77], "O40": [1.95, 1.56, 0.12], "O41": [12.0, 12.23, 7.22], "O42": [2.04, 9.62, 7.14], "O43": [0.87, 7.45, 8.91], "O44": [9.28, 8.87, -0.95], "O47": [1.78, 8.95, 3.75], "O50": [0.32, 3.37, 9.07], "O51": [11.02, 9.68, 8.28], "O52": [8.67, 8.33, 9.03], "O53": [8.44, 11.32, 0.72], "O57": [11.01, 5.74, 0.82], "O58": [10.23, 1.35, 10.58], "O61": [9.14, 3.79, 11.46], "Sr64": [2.84, 4.49, 2.61], "Sr65": [7.77, 8.9, 1.01], "Sr70": [0.37, 8.56, 5.85], "Sr74": [0.25, 3.03, 11.73], "Sr78": [11.14, 10.75, 0.34], "Sr79": [11.54, 4.99, 6.55], "Sr81": [8.78, 3.22, 4.22], "Sr82": [13.17, 1.64, 5.16], "Sr84": [1.35, 6.73, -0.06], "Ti87": [6.8, 4.13, 0.11], "Ti88": [10.7, 7.84, 8.78], "Ti90": [7.28, 4.62, 6.68], "Ti91": [0.97, 10.7, 8.07], "Ti94": [11.66, 9.94, 3.24], "Ti98": [3.42, 3.05, -0.18], "Ti100": [8.85, 1.97, 0.73], "Ti101": [10.91, 7.19, 2.36], "Ti102": [2.04, 7.16, 3.74], "Ti103": [9.29, 5.82, 0.3], "Cl106": [10.6, 5.19, 3.87]}}, {"charge": "0", "unpaired_electrons": 1, "carriers": "some trapped elsewhere in the film", "formation_energy_in_hse06_ev": 0.7, "formation_energy_in_r2scan_ev": 0.48, "bonds_of_the_added_Cl": "Ti at 2.51, Sr at 2.71, Sr at 2.86, Sr at 3.04 Å", "atoms_with_most_spin": [{"atom": "O44", "spin": 0.51, "from_the_added_atom_angstrom": 6.0, "bonds": "Ti at 1.95, Sr at 2.44, Sr at 2.51, Sr at 2.67 Å"}, {"atom": "O52", "spin": 0.49, "from_the_added_atom_angstrom": 6.1, "bonds": "Ti at 2.08, Ti at 2.08, Sr at 2.54, Sr at 2.54 Å"}], "other_minima": [{"uncorrected_energy_over_this_in_hse06_ev": 0.24, "unpaired_electrons": 1}, {"uncorrected_energy_over_this_in_hse06_ev": 1.95, "unpaired_electrons": 1}], "unpaired_electrons_tried_in_either_method": [1], "starts": {"HSE06": 3, "r²SCAN": 29}, "largest_force_ev_per_angstrom": 0.028, "relaxed_positions_of_atoms_that_moved_over_0.15_angstrom": {"O1": [10.79, 8.16, 3.97], "O3": [3.18, 3.31, 8.85], "O4": [3.91, 2.5, 1.51], "O5": [3.81, 6.85, 3.34], "O6": [11.55, 10.83, 4.91], "O7": [1.59, 6.45, 5.32], "O8": [7.08, 2.58, 6.42], "O11": [10.09, 10.47, 2.59], "O15": [0.02, 8.47, 1.36], "O17": [12.8, 6.42, 2.62], "O19": [9.65, 6.07, 9.67], "O20": [7.01, 5.01, 4.98], "O25": [1.15, 10.98, 2.06], "O28": [3.57, 7.27, 7.6], "O31": [1.46, 2.56, 2.71], "O35": [9.1, 7.01, 1.82], "O37": [2.35, 0.81, 8.62], "O39": [6.45, 4.11, 1.73], "O40": [1.95, 1.58, 0.12], "O41": [12.01, 12.26, 7.23], "O42": [2.03, 9.62, 7.14], "O43": [0.87, 7.49, 8.92], "O44": [9.73, 8.95, -0.7], "O47": [1.78, 8.92, 3.78], "O50": [0.3, 3.37, 9.06], "O51": [11.0, 9.73, 8.21], "O52": [8.56, 8.2, 8.85], "O53": [8.42, 11.34, 0.73], "O57": [11.02, 5.75, 0.87], "O59": [9.13, 0.98, 7.46], "Sr64": [2.89, 4.51, 2.59], "Sr65": [7.85, 8.91, 0.85], "Sr70": [0.36, 8.53, 5.88], "Sr74": [0.25, 3.05, 11.73], "Sr76": [9.52, 3.12, 8.84], "Sr77": [3.92, 9.5, 2.79], "Sr78": [11.16, 10.72, 0.36], "Sr79": [11.52, 5.02, 6.62], "Sr81": [8.77, 3.2, 4.23], "Sr82": [13.15, 1.65, 5.14], "Sr83": [8.73, 10.72, 9.18], "Sr84": [1.33, 6.78, -0.03], "Ti87": [6.82, 4.17, 0.06], "Ti88": [10.62, 7.89, 8.84], "Ti91": [0.95, 10.7, 8.07], "Ti94": [11.68, 9.93, 3.25], "Ti98": [3.42, 3.06, -0.21], "Ti101": [10.89, 7.18, 2.42], "Ti102": [2.06, 7.13, 3.77], "Ti103": [9.31, 5.84, 0.28], "Ti104": [2.39, 1.24, 2.02], "Cl106": [10.58, 5.2, 3.92]}}, {"charge": "−1", "unpaired_electrons": 0, "lowest_of_the_charges_tried_at_fermi_levels": "above 1.62 eV", "formation_energy_in_hse06_ev": 1.99, "formation_energy_in_r2scan_ev": 0.98, "correction_included_in_hse06_ev": -0.02, "bonds_of_the_added_Cl": "Ti at 2.51, Sr at 2.73, Sr at 2.96, Sr at 2.99 Å", "unpaired_electrons_tried_in_either_method": [0, 2], "starts": {"HSE06": 1, "r²SCAN": 11}, "largest_force_ev_per_angstrom": 0.042, "relaxed_positions_of_atoms_that_moved_over_0.15_angstrom": {"O1": [10.78, 8.14, 4.07], "O3": [3.18, 3.33, 8.78], "O4": [3.96, 2.56, 1.58], "O5": [3.79, 6.87, 3.36], "O7": [1.64, 6.5, 5.42], "O11": [10.13, 10.49, 2.62], "O15": [0.12, 8.51, 1.56], "O17": [12.8, 6.44, 2.69], "O18": [10.8, 2.47, 5.54], "O25": [1.15, 11.01, 2.1], "O28": [3.89, 7.44, 7.59], "O31": [1.46, 2.59, 2.72], "O36": [2.61, 4.28, 11.33], "O43": [1.23, 7.31, 8.67], "O44": [10.21, 7.99, -0.35], "O47": [1.79, 8.96, 3.87], "O50": [0.31, 3.48, 9.01], "O52": [8.45, 8.3, 9.02], "O54": [9.9, 2.28, 2.1], "O57": [11.04, 5.69, 0.93], "Sr64": [2.85, 4.57, 2.59], "Sr68": [6.38, 6.37, 2.4], "Sr70": [0.35, 8.54, 6.0], "Sr74": [0.29, 3.05, 11.69], "Sr77": [3.93, 9.51, 2.81], "Sr79": [11.59, 5.18, 6.91], "Sr81": [8.82, 3.2, 4.17], "Sr82": [13.11, 1.67, 5.13], "Sr84": [1.18, 6.96, -0.12], "Ti88": [10.21, 7.9, 8.96], "Ti92": [10.35, 0.93, 6.11], "Ti94": [11.73, 9.93, 3.28], "Ti98": [3.49, 3.09, -0.14], "Ti101": [10.9, 7.17, 2.55], "Ti102": [2.06, 7.17, 3.84], "Ti104": [2.4, 1.26, 2.04], "Cl106": [10.67, 5.21, 4.11]}}]}